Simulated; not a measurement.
{"series": "Ions by the loss of F from MF2(OH), in the gas", "what_changes": "the central atom, M", "about": "These values are gathered from the members' own records, and the series may have further members that aren't given here. A pair of members is compared in the methods that have both. The methods disagree on it if two put it in opposite orders, each by more than any stated margin, and it's otherwise too close to tell if one is within that margin. Signs are counted likewise. A percentage is null where the mean size is within the margin. Agreement between methods doesn't show that they're right.", "quantities": [{"quantity": "the threshold at 0 K of dissociative attachment, with the electron on what is lost, in eV", "methods_and_checks": ["A threshold is the least energy that an electron has to bring for the parts at rest, with no barrier or resonance calculated, and a negative one means that the step gives out energy. Single points in PySCF, in a triple-zeta basis with diffuse functions (quadruple zeta for CCSD(T)), on ωB97X-D3(BJ) structures, with a shared spin–orbit shift and, unless the value is vertical, zero-point energy. A member may never have been made. Each ion has the lowest form that any start reached. Other isomers weren't searched for, and may lie lower. Thresholds of attachment aren't checked against measurements."], "members": [{"member": "e⁻ + TiF2(OH) → TiF(OH) + F⁻", "ωB97M-V": 2.99, "PBE0-D3(BJ)": 3.01, "r²SCAN-D4": 3.18, "B2GP-PLYP-D3(BJ)": 2.97, "CCSD(T)": 3.14}, {"member": "e⁻ + ZrF2(OH) → ZrF(OH) + F⁻", "note": "The singlet of ZrF(OH) lies too close to its triplet to be sure of its spin.", "ωB97M-V": 3.64, "PBE0-D3(BJ)": 3.57, "r²SCAN-D4": 3.64, "B2GP-PLYP-D3(BJ)": 3.6, "CCSD(T)": 3.65}, {"member": "e⁻ + HfF2(OH) → HfF(OH) + F⁻", "ωB97M-V": 3.21, "PBE0-D3(BJ)": 3.45, "r²SCAN-D4": 3.66, "B2GP-PLYP-D3(BJ)": 3.3, "CCSD(T)": 3.19}, {"member": "e⁻ + TaF2(OH) → TaF(OH) + F⁻", "note": "The methods disagree on the spin of TaF(OH): the doublet is lower in ωB97M-V, by up to 0.16 eV. The relaxed TaF(OH) is taken as the quartet in every method.", "ωB97M-V": 3.44, "PBE0-D3(BJ)": 3.15, "r²SCAN-D4": 3.23, "B2GP-PLYP-D3(BJ)": 3.32, "CCSD(T)": 3.32}, {"member": "e⁻ + MoF2(OH) → MoF(OH) + F⁻", "ωB97M-V": 2.18, "PBE0-D3(BJ)": 2.17, "r²SCAN-D4": 2.25, "B2GP-PLYP-D3(BJ)": 2.14, "CCSD(T)": 2.13}, {"member": "e⁻ + WF2(OH) → WF(OH) + F⁻", "note": "The methods disagree on the spin of WF(OH): the singlet is lower in r²SCAN-D4, by up to 0.12 eV. The relaxed WF(OH) is taken as the triplet in every method. The doublet of WF2(OH) lies too close to its quartet to be sure of its spin.", "ωB97M-V": 1.84, "PBE0-D3(BJ)": 2.26, "r²SCAN-D4": 2.52, "B2GP-PLYP-D3(BJ)": 1.91, "CCSD(T)": 1.92}, {"member": "e⁻ + RuF2(OH) → RuF(OH) + F⁻", "ωB97M-V": 0.18, "PBE0-D3(BJ)": 0.28, "r²SCAN-D4": 0.56, "B2GP-PLYP-D3(BJ)": 0.11, "CCSD(T)": 0.14}, {"member": "e⁻ + CoF2(OH) → CoF(OH) + F⁻", "note": "In B2GP-PLYP-D3(BJ), CoF(OH) slid away from the electronic state that it started in.", "ωB97M-V": -0.3, "PBE0-D3(BJ)": 0.0, "r²SCAN-D4": 0.44, "B2GP-PLYP-D3(BJ)": -0.36, "CCSD(T)": 0.0}, {"member": "e⁻ + RhF2(OH) → RhF(OH) + F⁻", "ωB97M-V": -0.5, "PBE0-D3(BJ)": -0.26, "r²SCAN-D4": 0.25, "B2GP-PLYP-D3(BJ)": -0.38, "CCSD(T)": -0.31}, {"member": "e⁻ + IrF2(OH) → IrF(OH) + F⁻", "ωB97M-V": 0.03, "PBE0-D3(BJ)": 0.22, "r²SCAN-D4": 0.4, "B2GP-PLYP-D3(BJ)": 0.03, "CCSD(T)": 0.04}, {"member": "e⁻ + BF2(OH) → BF(OH) + F⁻", "ωB97M-V": 3.95, "PBE0-D3(BJ)": 3.84, "r²SCAN-D4": 3.79, "B2GP-PLYP-D3(BJ)": 3.84, "CCSD(T)": 3.92}, {"member": "e⁻ + GaF2(OH) → GaF(OH) + F⁻", "ωB97M-V": 1.85, "PBE0-D3(BJ)": 1.83, "r²SCAN-D4": 1.84, "B2GP-PLYP-D3(BJ)": 1.89, "CCSD(T)": 2.0}, {"member": "e⁻ + InF2(OH) → InF(OH) + F⁻", "ωB97M-V": 1.13, "PBE0-D3(BJ)": 1.06, "r²SCAN-D4": 1.08, "B2GP-PLYP-D3(BJ)": 1.05, "CCSD(T)": 1.19}, {"member": "e⁻ + SiF2(OH) → SiF(OH) + F⁻", "ωB97M-V": 0.97, "PBE0-D3(BJ)": 1.3, "r²SCAN-D4": 1.51, "B2GP-PLYP-D3(BJ)": 1.17, "CCSD(T)": 1.17}, {"member": "e⁻ + GeF2(OH) → GeF(OH) + F⁻", "ωB97M-V": -0.47, "PBE0-D3(BJ)": -0.28, "r²SCAN-D4": -0.14, "B2GP-PLYP-D3(BJ)": -0.41, "CCSD(T)": -0.39}, {"member": "e⁻ + SnF2(OH) → SnF(OH) + F⁻", "ωB97M-V": -0.65, "PBE0-D3(BJ)": -0.54, "r²SCAN-D4": -0.39, "B2GP-PLYP-D3(BJ)": -0.76, "CCSD(T)": -0.66}], "agreement": {"margin": 0.05, "all methods": {"on_each_member's_sign": {"agree": 13, "disagree": 2, "too_close_to_tell": 1}, "on_each_pair's_order": {"agree": 109, "disagree": 4, "too_close_to_tell": 7}}, "PBE0-D3(BJ) against ωB97M-V": {"on_each_member's_sign": {"agree": 14, "disagree": 0, "too_close_to_tell": 2}, "on_each_pair's_order": {"agree": 115, "disagree": 3, "too_close_to_tell": 2}, "mean_difference": 0.0981, "mean_absolute_difference_as_percent_of_the_mean_size": 9.9, "mean_absolute_difference_in_changes_between_members_as_percent_of_their_mean_size": 11.5}, "r²SCAN-D4 against ωB97M-V": {"on_each_member's_sign": {"agree": 13, "disagree": 2, "too_close_to_tell": 1}, "on_each_pair's_order": {"agree": 112, "disagree": 3, "too_close_to_tell": 5}, "mean_difference": 0.271, "mean_absolute_difference_as_percent_of_the_mean_size": 19.0, "mean_absolute_difference_in_changes_between_members_as_percent_of_their_mean_size": 19.2}, "B2GP-PLYP-D3(BJ) against ωB97M-V": {"on_each_member's_sign": {"agree": 15, "disagree": 0, "too_close_to_tell": 1}, "on_each_pair's_order": {"agree": 114, "disagree": 1, "too_close_to_tell": 5}, "mean_difference": -0.00438, "mean_absolute_difference_as_percent_of_the_mean_size": 4.5, "mean_absolute_difference_in_changes_between_members_as_percent_of_their_mean_size": 5.6}, "CCSD(T) against ωB97M-V": {"on_each_member's_sign": {"agree": 14, "disagree": 0, "too_close_to_tell": 2}, "on_each_pair's_order": {"agree": 115, "disagree": 0, "too_close_to_tell": 5}, "mean_difference": 0.06, "mean_absolute_difference_as_percent_of_the_mean_size": 5.5, "mean_absolute_difference_in_changes_between_members_as_percent_of_their_mean_size": 6.7}}}, {"quantity": "the threshold at 0 K of dissociative ionisation, in eV", "methods_and_checks": ["A threshold is the least energy that an electron has to bring for the parts at rest, with no barrier or resonance calculated, and a negative one means that the step gives out energy. Single points in PySCF, in a triple-zeta basis with diffuse functions (quadruple zeta for CCSD(T)), on ωB97X-D3(BJ) structures, with a shared spin–orbit shift and, unless the value is vertical, zero-point energy. A member may never have been made. Each ion has the lowest form that any start reached. Other isomers weren't searched for, and may lie lower. The check that follows covers only the members that are marked as within it. On 16 measured thresholds of dissociative ionisation (of halomethanes, three hydrides and three carbonyls), ωB97M-V is off by a mean of 0.25 eV (2.1%), which passes the limit of 3% that was set beforehand, as do its trends."], "members": [{"member": "e⁻ + TiF2(OH) → TiF(OH)⁺ + F + 2 e⁻", "ωB97M-V": 13.58, "PBE0-D3(BJ)": 13.53, "r²SCAN-D4": 13.76, "B2GP-PLYP-D3(BJ)": 13.63, "CCSD(T)": 13.8}, {"member": "e⁻ + ZrF2(OH) → ZrF(OH)⁺ + F + 2 e⁻", "ωB97M-V": 13.55, "PBE0-D3(BJ)": 13.46, "r²SCAN-D4": 13.57, "B2GP-PLYP-D3(BJ)": 13.62, "CCSD(T)": 13.68}, {"member": "e⁻ + TaF2(OH) → TaF(OH)⁺ + F + 2 e⁻", "ωB97M-V": 14.04, "PBE0-D3(BJ)": 13.74, "r²SCAN-D4": 13.83, "B2GP-PLYP-D3(BJ)": 13.97, "CCSD(T)": 14.05}, {"member": "e⁻ + MoF2(OH) → MoF(OH)⁺ + F + 2 e⁻", "ωB97M-V": 13.38, "PBE0-D3(BJ)": 13.29, "r²SCAN-D4": 13.36, "B2GP-PLYP-D3(BJ)": 13.29, "CCSD(T)": 13.31}, {"member": "e⁻ + WF2(OH) → WF(OH)⁺ + F + 2 e⁻", "note": "The doublet of WF2(OH) lies too close to its quartet to be sure of its spin.", "ωB97M-V": 13.04, "PBE0-D3(BJ)": 12.95, "r²SCAN-D4": 13.05, "B2GP-PLYP-D3(BJ)": 12.94, "CCSD(T)": 12.92}, {"member": "e⁻ + RuF2(OH) → RuF(OH)⁺ + F + 2 e⁻", "note": "The doublet of RuF(OH)⁺ lies too close to its quartet to be sure of its spin.", "ωB97M-V": 12.98, "PBE0-D3(BJ)": 12.92, "r²SCAN-D4": 13.08, "B2GP-PLYP-D3(BJ)": 12.94, "CCSD(T)": 13.05}, {"member": "e⁻ + CoF2(OH) → CoF(OH)⁺ + F + 2 e⁻", "ωB97M-V": 13.27, "PBE0-D3(BJ)": 13.14, "r²SCAN-D4": 13.33, "B2GP-PLYP-D3(BJ)": 13.16, "CCSD(T)": 13.38}, {"member": "e⁻ + RhF2(OH) → RhF(OH)⁺ + F + 2 e⁻", "ωB97M-V": 12.75, "PBE0-D3(BJ)": 12.78, "r²SCAN-D4": 13.17, "B2GP-PLYP-D3(BJ)": 12.85, "CCSD(T)": 12.98}, {"member": "e⁻ + BF2(OH) → BF(OH)⁺ + F + 2 e⁻", "ωB97M-V": 14.77, "PBE0-D3(BJ)": 14.77, "r²SCAN-D4": 14.85, "B2GP-PLYP-D3(BJ)": 14.79, "CCSD(T)": 14.89}, {"member": "e⁻ + GaF2(OH) → GaF(OH)⁺ + F + 2 e⁻", "ωB97M-V": 13.66, "PBE0-D3(BJ)": 13.57, "r²SCAN-D4": 13.74, "B2GP-PLYP-D3(BJ)": 13.69, "CCSD(T)": 13.81}, {"member": "e⁻ + InF2(OH) → InF(OH)⁺ + F + 2 e⁻", "ωB97M-V": 12.78, "PBE0-D3(BJ)": 12.63, "r²SCAN-D4": 12.79, "B2GP-PLYP-D3(BJ)": 12.76, "CCSD(T)": 12.86}, {"member": "e⁻ + SiF2(OH) → SiF(OH)⁺ + F + 2 e⁻", "ωB97M-V": 14.22, "PBE0-D3(BJ)": 14.26, "r²SCAN-D4": 14.36, "B2GP-PLYP-D3(BJ)": 14.29, "CCSD(T)": 14.42}, {"member": "e⁻ + GeF2(OH) → GeF(OH)⁺ + F + 2 e⁻", "ωB97M-V": 13.46, "PBE0-D3(BJ)": 13.4, "r²SCAN-D4": 13.54, "B2GP-PLYP-D3(BJ)": 13.5, "CCSD(T)": 13.59}, {"member": "e⁻ + SnF2(OH) → SnF(OH)⁺ + F + 2 e⁻", "ωB97M-V": 12.91, "PBE0-D3(BJ)": 12.78, "r²SCAN-D4": 12.93, "B2GP-PLYP-D3(BJ)": 12.88, "CCSD(T)": 13.0}], "agreement": {"margin": 0.05, "all methods": {"on_each_member's_sign": {"agree": 14, "disagree": 0}, "on_each_pair's_order": {"agree": 80, "disagree": 6, "too_close_to_tell": 5}}, "PBE0-D3(BJ) against ωB97M-V": {"on_each_member's_sign": {"agree": 14, "disagree": 0}, "on_each_pair's_order": {"agree": 86, "disagree": 0, "too_close_to_tell": 5}, "mean_difference": -0.0836, "mean_absolute_difference_as_percent_of_the_mean_size": 0.7, "mean_absolute_difference_in_changes_between_members_as_percent_of_their_mean_size": 13.8}, "r²SCAN-D4 against ωB97M-V": {"on_each_member's_sign": {"agree": 14, "disagree": 0}, "on_each_pair's_order": {"agree": 82, "disagree": 3, "too_close_to_tell": 6}, "mean_difference": 0.0693, "mean_absolute_difference_as_percent_of_the_mean_size": 0.8, "mean_absolute_difference_in_changes_between_members_as_percent_of_their_mean_size": 20.9}, "B2GP-PLYP-D3(BJ) against ωB97M-V": {"on_each_member's_sign": {"agree": 14, "disagree": 0}, "on_each_pair's_order": {"agree": 87, "disagree": 0, "too_close_to_tell": 4}, "mean_difference": -0.00571, "mean_absolute_difference_as_percent_of_the_mean_size": 0.4, "mean_absolute_difference_in_changes_between_members_as_percent_of_their_mean_size": 12.4}, "CCSD(T) against ωB97M-V": {"on_each_member's_sign": {"agree": 14, "disagree": 0}, "on_each_pair's_order": {"agree": 82, "disagree": 4, "too_close_to_tell": 5}, "mean_difference": 0.0964, "mean_absolute_difference_as_percent_of_the_mean_size": 0.9, "mean_absolute_difference_in_changes_between_members_as_percent_of_their_mean_size": 17.1}}}, {"quantity": "the threshold at 0 K of dissociative attachment, with the electron on what remains, in eV", "methods_and_checks": ["A threshold is the least energy that an electron has to bring for the parts at rest, with no barrier or resonance calculated, and a negative one means that the step gives out energy. Single points in PySCF, in a triple-zeta basis with diffuse functions (quadruple zeta for CCSD(T)), on ωB97X-D3(BJ) structures, with a shared spin–orbit shift and, unless the value is vertical, zero-point energy. A member may never have been made. Each ion has the lowest form that any start reached. Other isomers weren't searched for, and may lie lower. Thresholds of attachment aren't checked against measurements."], "members": [{"member": "e⁻ + TiF2(OH) → TiF(OH)⁻ + F", "note": "In the reference determinant of B2GP-PLYP-D3(BJ), TiF(OH)⁻ is a mixture of spins (⟨S²⟩ is 1.01, against 0.75 for a pure doublet), which makes B2GP-PLYP-D3(BJ) less sure.", "ωB97M-V": 5.56, "PBE0-D3(BJ)": 5.67, "r²SCAN-D4": 5.94, "B2GP-PLYP-D3(BJ)": 5.69, "CCSD(T)": 5.69}, {"member": "e⁻ + ZrF2(OH) → ZrF(OH)⁻ + F", "ωB97M-V": 6.1, "PBE0-D3(BJ)": 6.12, "r²SCAN-D4": 6.27, "B2GP-PLYP-D3(BJ)": 6.13, "CCSD(T)": 6.04}, {"member": "e⁻ + TaF2(OH) → TaF(OH)⁻ + F", "note": "The methods disagree on the spin of TaF(OH)⁻: the singlet is lower in r²SCAN-D4, by up to 0.08 eV. The relaxed TaF(OH)⁻ is taken as the triplet in every method.", "ωB97M-V": 5.63, "PBE0-D3(BJ)": 5.53, "r²SCAN-D4": 5.79, "B2GP-PLYP-D3(BJ)": 5.67, "CCSD(T)": 5.57}, {"member": "e⁻ + MoF2(OH) → MoF(OH)⁻ + F", "note": "The methods disagree on the spin of MoF(OH)⁻: the quartet is lower in ωB97M-V, by up to 0.15 eV. The relaxed MoF(OH)⁻ is taken as the sextet in every method.", "ωB97M-V": 4.64, "PBE0-D3(BJ)": 4.44, "r²SCAN-D4": 4.64, "B2GP-PLYP-D3(BJ)": 4.57, "CCSD(T)": 4.47}, {"member": "e⁻ + WF2(OH) → WF(OH)⁻ + F", "note": "The doublet of WF2(OH) lies too close to its quartet to be sure of its spin.", "ωB97M-V": 4.48, "PBE0-D3(BJ)": 4.67, "r²SCAN-D4": 4.97, "B2GP-PLYP-D3(BJ)": 4.57, "CCSD(T)": 4.43}, {"member": "e⁻ + RuF2(OH) → RuF(OH)⁻ + F", "note": "In r²SCAN-D4, RuF(OH)⁻ slid away from the electronic state that it started in.", "ωB97M-V": 1.74, "PBE0-D3(BJ)": 1.91, "r²SCAN-D4": 2.18, "B2GP-PLYP-D3(BJ)": 1.69, "CCSD(T)": 1.67}, {"member": "e⁻ + CoF2(OH) → CoF(OH)⁻ + F", "note": "In the reference determinant of CCSD(T), CoF(OH)⁻ is a mixture of spins (⟨S²⟩ is 2.36, against 2.00 for a pure triplet), which makes CCSD(T) and B2GP-PLYP-D3(BJ) less sure.", "ωB97M-V": 1.43, "PBE0-D3(BJ)": 1.63, "r²SCAN-D4": 2.02, "B2GP-PLYP-D3(BJ)": 1.58, "CCSD(T)": 1.67}, {"member": "e⁻ + RhF2(OH) → RhF(OH)⁻ + F", "ωB97M-V": 0.64, "PBE0-D3(BJ)": 0.85, "r²SCAN-D4": 1.3, "B2GP-PLYP-D3(BJ)": 0.66, "CCSD(T)": 0.65}, {"member": "e⁻ + BF2(OH) → BF(OH)⁻ + F", "ωB97M-V": 6.43, "PBE0-D3(BJ)": 6.45, "r²SCAN-D4": 6.54, "B2GP-PLYP-D3(BJ)": 6.53, "CCSD(T)": 6.45}, {"member": "e⁻ + GaF2(OH) → GaF(OH)⁻ + F", "ωB97M-V": 2.65, "PBE0-D3(BJ)": 2.67, "r²SCAN-D4": 2.76, "B2GP-PLYP-D3(BJ)": 2.8, "CCSD(T)": 2.83}, {"member": "e⁻ + InF2(OH) → InF(OH)⁻ + F", "ωB97M-V": 1.66, "PBE0-D3(BJ)": 1.6, "r²SCAN-D4": 1.7, "B2GP-PLYP-D3(BJ)": 1.58, "CCSD(T)": 1.68}, {"member": "e⁻ + SiF2(OH) → SiF(OH)⁻ + F", "ωB97M-V": 4.46, "PBE0-D3(BJ)": 4.44, "r²SCAN-D4": 4.66, "B2GP-PLYP-D3(BJ)": 4.62, "CCSD(T)": 4.6}, {"member": "e⁻ + GeF2(OH) → GeF(OH)⁻ + F", "ωB97M-V": 2.52, "PBE0-D3(BJ)": 2.48, "r²SCAN-D4": 2.64, "B2GP-PLYP-D3(BJ)": 2.58, "CCSD(T)": 2.59}, {"member": "e⁻ + SnF2(OH) → SnF(OH)⁻ + F", "ωB97M-V": 1.93, "PBE0-D3(BJ)": 1.87, "r²SCAN-D4": 2.04, "B2GP-PLYP-D3(BJ)": 1.86, "CCSD(T)": 1.92}], "agreement": {"margin": 0.05, "all methods": {"on_each_member's_sign": {"agree": 14, "disagree": 0}, "on_each_pair's_order": {"agree": 82, "disagree": 6, "too_close_to_tell": 3}}, "PBE0-D3(BJ) against ωB97M-V": {"on_each_member's_sign": {"agree": 14, "disagree": 0}, "on_each_pair's_order": {"agree": 85, "disagree": 2, "too_close_to_tell": 4}, "mean_difference": 0.0329, "mean_absolute_difference_as_percent_of_the_mean_size": 2.8, "mean_absolute_difference_in_changes_between_members_as_percent_of_their_mean_size": 6.4}, "r²SCAN-D4 against ωB97M-V": {"on_each_member's_sign": {"agree": 14, "disagree": 0}, "on_each_pair's_order": {"agree": 84, "disagree": 4, "too_close_to_tell": 3}, "mean_difference": 0.256, "mean_absolute_difference_as_percent_of_the_mean_size": 7.2, "mean_absolute_difference_in_changes_between_members_as_percent_of_their_mean_size": 10.4}, "B2GP-PLYP-D3(BJ) against ωB97M-V": {"on_each_member's_sign": {"agree": 14, "disagree": 0}, "on_each_pair's_order": {"agree": 86, "disagree": 0, "too_close_to_tell": 5}, "mean_difference": 0.0471, "mean_absolute_difference_as_percent_of_the_mean_size": 2.4, "mean_absolute_difference_in_changes_between_members_as_percent_of_their_mean_size": 4.5}, "CCSD(T) against ωB97M-V": {"on_each_member's_sign": {"agree": 14, "disagree": 0}, "on_each_pair's_order": {"agree": 84, "disagree": 2, "too_close_to_tell": 5}, "mean_difference": 0.0279, "mean_absolute_difference_as_percent_of_the_mean_size": 2.5, "mean_absolute_difference_in_changes_between_members_as_percent_of_their_mean_size": 5.7}}}]}